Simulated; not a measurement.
{"formula": "V4Mn5Al", "space_group": "P4/mmm", "property": "relaxed structure and formation energy", "method": {"name": "r²SCAN", "program": "dft", "known_error": "On magnetic metals in our tests, it missed measured formation enthalpies by 0.08 eV per atom and volumes by 2% on average. Its competing phases and elements may have used any of our builds. Put on one zero, their energies agreed within 0.13 meV per atom in nine of ten, but about one magnetic run in fifty ended in another state."}, "notes": ["A learned potential took the relaxation's first steps, and DFT finished it. No distortion of lower symmetry was looked for, except any that an order of spins or orbitals brings, so the crystal may be unstable against one.", "In our tests the cohesive energies of 22 transition metals missed by 0.4 eV per atom on average, and a compound carries its elements' errors in proportion.", "The states at the Fermi level are averaged over about 0.1 eV.", "A label such as V1 counts that element's sites, in the structure's order.", "The formation energy is relative to bcc V, antiferromagnetic δ-Mn (lower in r²SCAN than its usual form) and fcc Al.", "Our list of phases has no other structure of this formula, so none was compared.", "r²SCAN can give a metal moments that are too large, or that the real one lacks, and can choose the wrong order.", "r²SCAN's large moments on V or Mn made several metals' volumes over 5% too large in our tests."], "values": {"formation_energy_eV_per_atom": -0.259, "energy_above_hull_meV_per_atom": 26, "cohesive_energy_eV_per_atom": 4.1, "band_gap_eV": 0.0, "states_at_fermi_level_per_eV_per_atom": 0.49, "unenhanced_sommerfeld_coefficient_mJ_per_K2_per_mol_of_atoms": 1.16, "density_g_per_cm3": 6.18, "volume_Å3_per_atom": 13.59, "magnetic_order": "ferrimagnetic", "kind_of_order_is_decided_in_this_method": true, "net_moment_μB_per_formula_unit": 4.59, "dimensions_of_bonding": 3, "is_polar": false, "nearest_neighbours_Å": {"V–Mn": 2.54, "Mn–Al": 2.64}, "neighbours": {"V1": "8 Mn (4 at 2.59 and 4 at 2.61 Å) and 6 V (1 at 3.00, 1 at 3.01 and 4 at 3.02 Å)", "V2": "8 Mn (4 at 2.54 and 4 at 2.64 Å), 1 Al at 2.93 Å and 5 V (1 at 3.01 and 4 at 3.02 Å)", "Mn1": "8 V at 2.61 Å and 6 Mn (2 at 2.96 and 4 at 3.02 Å)", "Mn2": "8 V (4 at 2.59 and 4 at 2.64 Å) and 6 Mn (1 at 2.92, 1 at 2.96 and 4 at 3.02 Å)", "Mn3": "4 V at 2.54 Å, 4 Al at 2.64 Å and 5 Mn (1 at 2.92 and 4 at 3.02 Å)", "Al": "8 Mn at 2.64 Å, 2 V at 2.93 Å and 4 Al at 3.02 Å"}, "lowest_mixture_of_other_formulas": [{"formula": "V5Mn6Al", "space_group": "Immm", "share_of_atoms": 0.9, "formation_energy_eV_per_atom": -0.276, "structure_is_from": "Alexandria"}, {"formula": "Mn2VAl", "space_group": "Fm-3m", "share_of_atoms": 0.1, "formation_energy_eV_per_atom": -0.359, "structure_is_from": "the Materials Project"}], "energy_above_that_mixture_meV_per_atom": 26}, "structure": {"cell": {"a": 3.021, "c": 14.885}, "sites": [["V", "2g", 0, 0, 0.1007], ["V", "2g", 0, 0, 0.3029], ["Mn", "1c", 0.5, 0.5, 0], ["Mn", "2h", 0.5, 0.5, 0.1992], ["Mn", "2h", 0.5, 0.5, 0.3954], ["Al", "1b", 0, 0, 0.5]], "relaxed_in": "r²SCAN", "before_relaxation": {"source": "a calculated one from the Alexandria database", "space_group": "P4/mmm", "cell": {"a": 2.893, "c": 14.393}, "sites": [["V", "2g", 0, 0, 0.1007], ["V", "2g", 0, 0, 0.3025], ["Mn", "1c", 0.5, 0.5, 0], ["Mn", "2h", 0.5, 0.5, 0.1979], ["Mn", "2h", 0.5, 0.5, 0.3926], ["Al", "1b", 0, 0, 0.5]]}}, "notes_on_the_results": {"notes": ["The hull is built from a list of measured and predicted phases of these elements, in the same method. Most of those were relaxed by a learned potential and then loosely by DFT, which in a few left the potential's cell as it was. Where a further search of such a phase's structure and magnetic order ended lower and lowers the hull, that result counts."]}, "run_times": {"relaxation_and_ground_state": ["The learned potential PET-OMat, first guess at the structure, which DFT may not use (10 atoms): 9 s on 4 vCPUs (AMD EPYC).", "r²SCAN single point (10 atoms, 72 k-points, spin-polarised): 33 s on 4 vCPUs (AMD EPYC).", "r²SCAN relaxation, 3 runs (10 atoms, spin-polarised): from 15 s (288 k-points, 5 steps) to 32 s (288 k-points, 8 steps) on 16 vCPUs (AMD EPYC), summing to 67 s.", "r²SCAN single point, 65 runs (10 atoms, spin-polarised, light settings): from 17 s to 66 s (both of those: 324 k-points) on 4 vCPUs (AMD EPYC), summing to 39 min.", "r²SCAN single point, 10 runs (spin-polarised): from 10 s (20 atoms, 162 k-points, light settings) to 20 s (20 atoms, 200 k-points, light settings) on 16 vCPUs, summing to 2.2 min.", "r²SCAN single point with band energies (10 atoms, 676 k-points, bands at 169 k-points, spin-polarised): 23 s on 16 vCPUs (AMD EPYC).", "Together these used 3.7 vCPU-hours."]}}